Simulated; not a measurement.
{"formula": "C10H8ClN3O4", "space_group": "P2_1", "property": "refractive index and optical absorption", "method": {"name": "r²SCAN+rVV10 by independent particles, moved to HSE06's gap, without excitons, local fields, phonons or spin–orbit coupling", "program": "dft", "known_error": "In our tests on three crystals of molecules or rare-gas atoms the refractive index was 6 to 9% too high, partly because their relaxed cells are denser than the measured ones."}, "notes": ["Local fields, which are strong in a molecule or a molecular ion, would lower the index most along its bonds, and can halve the birefringence, though they hardly changed a carbonate's.", "The onsets rest on HSE06's gap, which is too narrow in such crystals, and leave out excitons, which lower a real edge and so take back much of that error, or reverse it. In our two tests, that gap lay 0.3 and 0.4 eV above the measured edge of absorption.", "Coordinates of k are in the reciprocal axes of the conventional cell.", "The remaining notes are on the crystal's structure and ground state.", "In a crystal of molecules, the gap in r²SCAN+rVV10 was typically 35 to 45% narrower than by G₀W₀ in our tests."], "values": {"refractive_index_at_long_wavelengths": 1.78, "electronic_permittivity": 3.18, "refractive_index_at_589_nm": 1.84, "refractive_index_at_589_nm_by_polarisation": {"at 37° from c": 1.67, "along b": 1.81, "at 44° from a": 2.02}, "birefringence_at_long_wavelengths": 0.283, "birefringence_at_589_nm": 0.347, "abbe_number": 17, "onset_of_direct_absorption_at_1_per_μm_eV": 3.63, "onset_above_band_gap_eV": 0.05, "onset_of_direct_absorption_at_10_per_μm_eV": 3.67, "direct_absorption_at_589_nm_per_μm": 0, "efficiency_of_an_ideal_solar_cell_0.5_μm_thick_by_direct_absorption_percent": 0.8}, "structure": {"cell": {"a": 9.001, "b": 5.662, "c": 10.529, "beta": 97.53}, "sites": [["C", "2a", 0.0147, 0, 0.3161], ["C", "2a", 0.0562, 0.1665, 0.412], ["C", "2a", 0.1056, 0.8017, 0.3097], ["C", "2a", 0.1279, 0.5445, 0.7734], ["C", "2a", 0.1841, 0.1398, 0.499], ["C", "2a", 0.2334, 0.7666, 0.3969], ["C", "2a", 0.2488, 0.0685, 0.0681], ["C", "2a", 0.2692, 0.9377, 0.4903], ["C", "2a", 0.3618, 0.1709, 0.1483], ["C", "2a", 0.4404, 0.824, 0.0915], ["H", "2a", 0.0142, 0.82, 0.5829], ["H", "2a", 0.1366, 0.1279, 0.0355], ["H", "2a", 0.2177, 0.2708, 0.5722], ["H", "2a", 0.2368, 0.7268, 0.975], ["H", "2a", 0.3018, 0.61, 0.3942], ["H", "2a", 0.3682, 0.3365, 0.1986], ["H", "2a", 0.4117, 0.5424, 0.7884], ["H", "2a", 0.4901, 0.171, 0.9146], ["O", "2a", 0.1187, 0.5605, 0.891], ["O", "2a", 0.2433, 0.5689, 0.7192], ["O", "2a", 0.4177, 0.0356, 0.6778], ["O", "2a", 0.4878, 0.7446, 0.567], ["N", "2a", 0.3008, 0.8527, 0.0336], ["N", "2a", 0.4004, 0.9033, 0.5846], ["N", "2a", 0.4798, 0.0152, 0.1613], ["Cl", "2a", 0.056, 0.5867, 0.1946]], "relaxed_in": "r²SCAN+rVV10", "starting_structure": "a measured one from the Crystallography Open Database"}, "ground_state": {"method": "r²SCAN+rVV10", "program": "dft", "energy_above_hull_meV_per_atom": 359, "magnetic_order": "none"}, "notes_on_the_results": {"notes": ["Every transition is moved up by 0.99 eV, which makes the least direct gap 3.63 eV, as in HSE06. The band gap in HSE06 is 3.59 eV, and without phonons nothing is absorbed between the two.", "The transition across r²SCAN+rVV10's least direct gap, at a point near k = (0.49, 0.37, 0.01), is weak: its Kane energy 2|p|²/m is 0.03 eV, as a mean over polarisations. The first transition at that point whose mean Kane energy is 1 eV or more lies 2.48 eV higher. But absorption is strong just above that gap, so the transition across the least direct gap doesn't describe the edge.", "Some polarisation reaches 1 per μm at 3.63 eV, and at 3.72 eV all of them do, a spread of 0.09 eV. The first polarisation lies at 38° from a and the last at 33° from c, 88° apart.", "Up to 11 eV, the mean ε₂, smoothed by 0.1 eV, has 7 peaks, of which the lowest in energy and the most prominent are 2.9 at 3.8 eV, 4.0 at 6.1 eV, 2.1 at 8.2 eV and 1.5 at 10.1 eV.", "The remaining notes are on the crystal's structure and ground state.", "Its volume ends 7% smaller than in the measured structure from which it began. The calculation leaves out thermal and zero-point expansion."]}, "run_times": {"this_property": ["HSE06 single point with band energies (52 atoms, 24 k-points, bands at 6 k-points): 74 s on 32 vCPUs (Intel Xeon).", "r²SCAN+rVV10 single point with independent-particle optics (52 atoms, 32 k-points, 16-point k-mesh for the optics, 222 bands, k·p interpolation between the k-points): 53 s on 16 vCPUs (Intel Xeon).", "r²SCAN+rVV10 single point with independent-particle optics (52 atoms, 32 k-points, 1 k-point for the optics, 74 empty bands): 40 s on 16 vCPUs (Intel Xeon).", "Together these used 64 vCPU-minutes."]}}